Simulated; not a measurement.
{"what": "The passage of one V atom through monolayer 1H-MoS₂ with Nb in place of one Mo.", "series": ["Metals through monolayer 1H-MoS₂ with Nb in place of one Mo (the metal changes)", "V through openings in monolayer 1H-MoS₂ (the opening changes)"], "method": "Plane-wave PAW DFT in our DFT code, with a smooth cutoff about 450 eV, Gaussian smearing of 0.01 eV, a dipole correction and a search for lower electronic states at each minimum and top. Structures, and every value that names no other method, are from r²SCAN+rVV10 on Γ alone, at its own lattice constant. The values of HSE06+rVV10, rev-vdW-DF2, RPBE are single points at those structures, and not their own minima or saddles. HSE06's rVV10 has our DFT code's own fitted damping. RPBE has no dispersion. Each value under energies includes the change that r²SCAN+rVV10 gave on a Γ-centred 3×3 k-mesh. The periodic cell is neutral, with one guest, and the sheet free-standing, with no substrate, metal film or field. Energies are static, with no zero-point or thermal terms, and with collinear spin and no spin–orbit coupling.", "search": "The learned potential PET-MAD-S 1.6 proposed the structures: it dropped the atom on up to ten spots of each face (or of one, where they're alike) and put it at 16 random places in the sheet, all within 2.4 Å of the defect's middle, and relaxed 9 ways through, of which 3 had their minima relaxed in DFT. The minima and tops given here were then relaxed in r²SCAN+rVV10, with every atom free and the cell fixed, the tops by a climbing elastic band. The atom was also dropped into the widest channel in r²SCAN+rVV10 itself. The path is the lowest over all those hops, which may be joined through copies by symmetry. Hops that looked far lower than the highest weren't climbed. No path was tried on which the atom stays behind in place of one of the sheet's, so a lower route may exist.", "lab_check": "The barriers are unchecked, as we found no measured one for a metal's passage through a known opening. Against related measurements, mostly on supported sheets or bulk crystals, r²SCAN+rVV10 missed two of our marks. Taking a top under the free atom's energy plus 0.3 eV as passable, it gave 4 of 5 reported outcomes (3 of them inferred with DFT's help), but not the only one that was blocked, Au at bilayer silica. For K on graphene it gave a binding 46% (0.46 eV) stronger, and a height just over 7% lower, than those on graphite, against marks of 25% and 7%. It met our marks on 6 bond lengths in graphene's holes (1.2% off on average; 4 are EXAFS fits of N-doped carbon powders) and on adatoms' sites and magnetism (5 of 6 right, but not Co's site).", "known_errors": "The search can miss a lower path or minimum. A second one, with other random starts and twice the effort, moved 5 of 58 random cases' barriers by over 0.1 eV: one down by 0.4 eV (53%), and four up by 8 to 14%. Another learned potential led DFT to a barrier over 0.1 eV lower in 2 of 27 (by 4 to 5%), and to such a deeper minimum in 1 of 28 (by 7% of its binding). Cells about twice as large moved 10 barriers by 0.05 eV on average (1.5% of their mean, but 45% of the smallest), and their binding energies by up to 7%, though the cases that depend most on the k-mesh weren't among them. In 4 cases VASP, on the same structures, differed by up to 0.02 eV in the barrier (at most 8%) and up to 0.13 eV in the binding energy (29% of that one).", "definitions": "A minimum counts if the guest has pulled none of the sheet's atoms from its place and lies within 3.2 Å of the defect's axis, or else only where no other was found. A landing is the lowest such one that an atom dropped from that side relaxed into, which can lie within the sheet, or at which the proposed paths stopped at over 2.1 Å from the middle on that side, if the way from there has the same top. A barrier is the path's top over that landing, so it leaves out the energy to get away again afterwards. The binding energy is the free atom's and the empty sheet's, less that of the deepest minimum that counts, which needn't lie on the path. A height is over the sheet's middle plane, as that lies about the atom. The solid metal is bcc V.", "empty_sheet": {"cell": "Mo26S54Nb1", "unstrained_lattice_constant_A": 3.172, "faces_are_alike": true, "widest_straight_channel_radius_to_the_nuclei_A": 1.82, "cell_moment_muB": {"r²SCAN+rVV10": 1.0, "HSE06+rVV10": 1.0, "rev-vdW-DF2": 1.0, "RPBE": 1.0}, "highest_filled_and_lowest_empty_level_from_the_upper_vacuum_eV": {"r²SCAN+rVV10": [-6.12, -5.98], "HSE06+rVV10": [-6.37, -6.03]}, "about": "This is the lowest form that was found from starts near the plain cut. One whose atoms have hopped to other sites could be lower.", "largest_move_as_the_opening_relaxed_A": 0.05}, "free_atom_moment_muB": {"r²SCAN+rVV10": 5.0, "HSE06+rVV10": 5.0, "rev-vdW-DF2": 5.0, "RPBE": 5.0}, "outcome": "In r²SCAN+rVV10 the cell's moment is 4 μB at the upper landing and 0 at the top, so the barrier assumes that the spin changes freely on the way.", "energies": {"barrier_from_above_eV": {"r²SCAN+rVV10": 3.79, "HSE06+rVV10": 4.17, "rev-vdW-DF2": 3.08, "RPBE": 3.52}, "binding_energy_eV": {"r²SCAN+rVV10": 3.79, "HSE06+rVV10": 3.76, "rev-vdW-DF2": 3.83, "RPBE": 3.26}, "top_over_the_free_atom_eV": {"r²SCAN+rVV10": 0.0, "HSE06+rVV10": 0.41, "rev-vdW-DF2": -0.75, "RPBE": 0.26}, "deepest_minimum_over_the_solid_metal_eV": {"r²SCAN+rVV10": 1.12}, "top_over_the_solid_metal_eV": {"r²SCAN+rVV10": 4.91}, "deepest_minimum_over_an_adatom_on_the_perfect_sheet_eV": {"r²SCAN+rVV10": -1.35, "HSE06+rVV10": -1.75, "rev-vdW-DF2": -1.17, "RPBE": -1.24}, "top_over_an_adatom_on_the_perfect_sheet_eV": {"r²SCAN+rVV10": 2.44, "HSE06+rVV10": 2.42, "rev-vdW-DF2": 1.91, "RPBE": 2.28}}, "agreement": {"barrier_from_above": "The 4 functionals span 1.09 eV (29% of r²SCAN+rVV10's value), and agree on the sign.", "binding_energy": "The 4 functionals span 0.57 eV (15% of r²SCAN+rVV10's value), and agree on the sign.", "top_over_the_free_atom": "The 4 functionals span 1.16 eV, and differ in sign."}, "rates": {"about": "log₁₀ of the passages a second of an atom at the upper landing, by Arrhenius's law with an assumed, and not calculated, attempt frequency of 10¹³ per second. It leaves out getting away on the far side, and the atom's leaving by easier ways.", "at_100_C": {"r²SCAN+rVV10": -38.2, "HSE06+rVV10": -43.3, "rev-vdW-DF2": -28.6, "RPBE": -34.5, "spread_in_decades": 14.7}, "at_400_C": {"r²SCAN+rVV10": -15.4, "HSE06+rVV10": -18.2, "rev-vdW-DF2": -10.1, "RPBE": -13.4, "spread_in_decades": 8.2}}, "landing_from_above": {"height_A": 2.96, "nearest_neighbours_A": {"S": [2.35, 2.35, 2.37], "Nb": [2.97]}, "guest_hirshfeld_moment_muB": 3.14, "guest_bader_charge_e": 1.07, "largest_move_of_a_sheet_atom_A": 0.07, "cell_moment_muB": {"r²SCAN+rVV10": 4.0, "HSE06+rVV10": 4.0, "rev-vdW-DF2": 4.0, "RPBE": 4.0}, "highest_filled_and_lowest_empty_level_from_the_upper_vacuum_eV": {"r²SCAN+rVV10": [-4.43, -3.99], "HSE06+rVV10": [-4.79, -3.79]}}, "top_of_the_path": {"height_A": 0.54, "nearest_neighbours_A": {"S": [2.18, 2.31, 2.35, 2.43], "Mo": [2.22, 2.56], "Nb": [2.33]}, "guest_hirshfeld_moment_muB": 0.19, "guest_bader_charge_e": 1.12, "sheet_bonds_opened": ["Mo–Nb from 3.20 to 4.20 Å", "Mo–Nb from 3.20 to 3.72 Å", "Mo–S from 2.40 to 3.47 Å"], "largest_move_of_a_sheet_atom_A": 0.67, "cell_moment_muB": {"r²SCAN+rVV10": 0.0, "HSE06+rVV10": 0.0, "rev-vdW-DF2": 0.0, "RPBE": 0.0}, "highest_filled_and_lowest_empty_level_from_the_upper_vacuum_eV": {"r²SCAN+rVV10": [-5.77, -5.27], "HSE06+rVV10": [-6.11, -5.09]}, "energy_of_bending_the_sheet_alone_eV": 4.77}, "path": {"about": "From above to below, in r²SCAN+rVV10, without the finer mesh. Energies count from the landing from above, and the images' include the smearing's entropy.", "steps": [{"minimum_eV": 0.0, "height_A": 2.96, "nearest_neighbours_A": {"S": [2.35, 2.35, 2.37], "Nb": [2.97]}}, {"hop": "not climbed, as it looked far lower than the highest"}, {"minimum_eV": 0.39, "height_A": 2.81, "nearest_neighbours_A": {"S": [2.29, 2.29, 2.32], "Nb": [3.31]}}, {"hop": "climbed", "top_eV": 3.74, "images_height_A": [2.81, 2.4, 2.06, 1.75, 1.45, 0.97, 0.54, 0.14, 0.0], "images_eV": [0.39, 1.05, 1.34, 0.93, 1.69, 2.65, 3.74, 2.58, 2.09], "images_cell_moment_muB": [4.0, 4.0, 2.0, 0.0, 0.0, 0.0, 0.0, 0.0, 0.0], "its_dips_relaxed": [{"minimum_eV": 0.93, "height_A": 1.76, "nearest_neighbours_A": {"S": [2.04, 2.37, 2.37], "Mo": [2.54], "Nb": [2.6]}}]}, {"minimum_eV": 2.09, "height_A": 0.0, "nearest_neighbours_A": {"Mo": [2.28, 2.28], "Nb": [2.31], "S": [2.38, 2.38, 2.38, 2.38, 2.38, 2.38]}}, {"hop": "a copy of another by symmetry", "top_eV": 3.74, "images_height_A": [-0.0, -0.14, -0.54, -0.97, -1.45, -1.75, -2.06, -2.4, -2.81], "images_eV": [2.09, 2.58, 3.74, 2.65, 1.69, 0.93, 1.34, 1.05, 0.39], "images_cell_moment_muB": [0.0, 0.0, 0.0, 0.0, 0.0, 0.0, 2.0, 4.0, 4.0], "its_dips_relaxed": [{"minimum_eV": 0.93, "height_A": -1.76, "nearest_neighbours_A": {"S": [2.04, 2.37, 2.37], "Mo": [2.54], "Nb": [2.6]}}]}, {"minimum_eV": 0.39, "height_A": -2.81, "nearest_neighbours_A": {"S": [2.29, 2.29, 2.32], "Nb": [3.31]}}, {"hop": "not climbed, as it looked far lower than the highest"}, {"minimum_eV": 0.0, "height_A": -2.96, "nearest_neighbours_A": {"S": [2.35, 2.35, 2.37], "Nb": [2.97]}}], "crosses_this_far_from_the_axis_A": 1.8, "higher_paths_tops_eV": [3.84, 3.97]}, "structures": {"about": "Cartesian positions in Å, from r²SCAN+rVV10, of the guest and of 24 of the sheet's atoms about its way.", "cell": [[14.276, 8.242, 0.0], [-14.276, 8.242, 0.0], [0.0, 0.0, 17.0]], "empty": ["Mo 3.20 -0.01 0.00", "S -3.17 1.83 1.55", "S -3.17 1.83 -1.55", "Nb 0.00 0.00 0.00", "S 1.63 -0.94 1.56", "S 1.63 -0.94 -1.56", "Mo -1.59 2.78 0.00", "S 0.00 1.88 1.56", "S 0.00 1.88 -1.56", "Mo 1.59 2.78 0.00", "S 3.17 1.83 1.55", "S 3.17 1.83 -1.55", "Mo -1.61 -2.77 0.00", "S 0.00 -3.66 1.55", "S 0.00 -3.66 -1.55", "Mo 1.61 -2.77 0.00", "S 3.19 -3.68 1.55", "S 3.19 -3.68 -1.55", "S -3.19 -3.68 1.55", "S -3.19 -3.68 -1.55", "S -4.78 -0.92 -1.55", "Mo -3.20 -0.01 0.00", "S -1.63 -0.94 1.56", "S -1.63 -0.94 -1.56"], "landing_from_above": ["V 0.00 -0.04 2.98", "Mo 3.21 0.01 0.00", "S -3.20 1.84 1.56", "S -3.18 1.84 -1.55", "Nb 0.00 -0.01 0.01", "S 1.68 -0.95 1.62", "S 1.62 -0.93 -1.55", "Mo -1.62 2.76 0.01", "S 0.00 1.91 1.62", "S 0.00 1.86 -1.54", "Mo 1.62 2.76 0.01", "S 3.20 1.84 1.56", "S 3.18 1.84 -1.55", "Mo -1.60 -2.77 0.02", "S 0.00 -3.67 1.57", "S 0.00 -3.66 -1.54", "Mo 1.60 -2.77 0.02", "S 3.19 -3.69 1.56", "S 3.18 -3.67 -1.56", "S -3.19 -3.69 1.56", "S -3.18 -3.67 -1.56", "S -4.77 -0.92 -1.56", "Mo -3.21 0.01 0.00", "S -1.68 -0.95 1.62", "S -1.62 -0.93 -1.55"], "top_of_the_path": ["V -0.44 -1.70 0.67", "Mo 3.21 0.00 0.04", "S -3.19 1.95 1.60", "S -3.15 1.80 -1.49", "Nb 0.14 0.47 0.04", "S 1.65 -0.92 1.66", "S 1.59 -0.94 -1.43", "Mo -1.59 2.85 0.01", "S 0.06 2.17 1.67", "S 0.01 2.08 -1.68", "Mo 1.62 2.90 -0.03", "S 3.18 1.88 1.54", "S 3.17 1.83 -1.55", "Mo -1.89 -3.21 -0.07", "S -0.01 -3.78 1.61", "S 0.05 -3.70 -1.47", "Mo 1.77 -2.88 0.09", "S 3.29 -3.75 1.64", "S 3.23 -3.70 -1.58", "S -3.34 -3.86 1.61", "S -3.39 -3.81 -1.73", "S -4.68 -0.92 -1.48", "Mo -3.17 0.04 0.16", "S -1.59 -0.47 2.04", "S -1.54 -0.98 -1.27"]}, "run_times": ["relaxation with r²SCAN+rVV10 in our DFT code (3 atoms): 6 s on 8 vCPUs (AMD EPYC).", "starting structures, relaxed by the learned potential PET-MAD-S 1.6 (81 atoms): 45 s on 4 vCPUs (AMD EPYC).", "r²SCAN+rVV10 relaxations in our DFT code, with searches for lower electronic states, 22 runs (81 to 82 atoms): 112 to 3,426 s each on 16 vCPUs (AMD EPYC, Intel Xeon).", "a search for resting places and paths, by the learned potential PET-MAD-S 1.6 (82 atoms): 1,975 s on 8 vCPUs (AMD EPYC).", "r²SCAN+rVV10 climbing elastic band in our DFT code, with a search for lower electronic states at its top, 10 runs (82 atoms): 545 to 6,533 s each on 16 vCPUs (AMD EPYC, Intel Xeon).", "single points in our DFT code, with searches for lower electronic states, by r²SCAN+rVV10, rev-vdW-DF2, RPBE, 4 runs (1 to 82 atoms): 73 to 1,251 s each on 16 vCPUs (AMD EPYC, AMD EPYC 9755, Intel Xeon).", "HSE06+rVV10 single point in our DFT code, started from r²SCAN+rVV10's, with searches for lower electronic states, 2 runs (82 atoms): 62 to 64 s each on one H100.", "single points in our DFT code, with searches for lower electronic states, by r²SCAN+rVV10 (81 atoms): 474 s on 16 vCPUs (AMD EPYC 9755).", "HSE06+rVV10 single point in our DFT code, started from r²SCAN+rVV10's, with searches for lower electronic states, 2 runs (1 to 81 atoms): 24 to 78 s each on one H200.", "r²SCAN+rVV10 relaxation of the solid metal in our DFT code (1 atoms): 11 s on 8 vCPUs (AMD EPYC)."]}